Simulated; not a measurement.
{"material": "amorphous In₆₆Sn₂₀Mg₁₄ oxide", "family": "amorphous oxide semiconductors", "design": {"base": "In", "second": "Mg", "second_percent": 14, "third": "Sn", "third_percent": 20, "fourth": null, "fourth_percent": 0}, "nominal_atomic_percent": {"In": 26.09, "Mg": 5.53, "O": 60.47, "Sn": 7.91}, "method": "One cell of this glass, which learned potentials quenched from the melt and DFT then relaxed. One cell's values scatter about the glass's. Springs kept the hot anions from pairing. So fast a quench leaves more disorder than a real glass has, and the composition may really crystallise or unmix. VASP then calculated the cells in r²SCAN+rVV10 at one k-point, without spin. A cell counts as relaxed if no force is over 0.15 eV/Å. A learned potential proposes how the ions follow a strain or a field, and directions in which it slides are pinned. That can leave one cell's modulus a fifth too high. The moduli are Voigt's averages, an upper bound. Neighbours are counted within 1.32 times the cation's usual distance to its three nearest anions, and their means are over the cations. The mean bond length averages each kind of bond's median. The formation energy is from the elements' crystals and molecules, whose runs had their own cutoff and k-meshes, with no correction. The electrons' responses are plain r²SCAN's. ε∞ is from our DFT code, by perturbation theory on a 3×3×3 mesh, with the cells as VASP had relaxed them. The ions' part of κ is VASP's, with Born charges from a finite field at one k-point. The spectrum is VASP's, of independent electrons on a 3×3×3 mesh, with the empty bands raised by HSE06's shift. Tauc's line is fitted where α is 30,000 to 200,000 per cm, and no gap is given where it ends well below the cells' lowest transitions. The index is at 633 nm, from our DFT code's ε∞, with that spectrum's dispersion.", "check_against_measurements": {"summary": "Against measurements on dense films and bulk glasses of oxides and oxynitrides, this method's mean error, and its root-mean-square error in a change, were: density 1% low and 5% (45 cases); Young's modulus 18% low and 21% (29 cases); index 1% high and 3% (34 cases); dielectric constant κ 3% low and 37% (76 cases); Tauc gap 13% low and 23% (31 cases, and 1 with no value). Over amorphous materials of all sorts, they were 1% high and 2% for 50 bond lengths, and 1% high and 13% for 53 coordination numbers. No formation energy or thermal conductivity was compared. Those cases had ε∞ from VASP's finite field at one k-point, so the index and κ with our DFT code's ε∞ haven't been compared with measurements.", "properties": {"density": {"bar": "met", "least_change_taken_as_resolved": "12%"}, "Young's modulus": {"bar": "missed, with an error in a change of 21% (23% among films), against a bar of 11% and 64% for predicting no change", "least_change_taken_as_resolved": "26%"}, "refractive index": {"bar": "missed, with an error in a change of 4.1% among films, against a bar of 3.5% and 19% for predicting no change", "least_change_taken_as_resolved": "7%"}, "dielectric constant κ": {"bar": "missed, with an error in a change of 37% (45% among films), against a bar of 15% and 90% for predicting no change", "least_change_taken_as_resolved": "57%"}, "mean bond length": {"bar": "missed, with an error in a change of 2.7% among films, against a bar of 2% and 22% for predicting no change", "least_change_taken_as_resolved": "4%"}, "mean coordination number": {"bar": "missed, with an error in a change of 13% (15% among films), against a bar of 10% and 69% for predicting no change", "least_change_taken_as_resolved": "17%"}}}, "atoms_in_the_cell": {"In": 26, "Mg": 5, "O": 60, "Sn": 8}, "density_g_per_cm3": 6.522, "youngs_modulus_gpa": 103.624, "mean_coordination": 5.667, "mean_bond_length_angstrom": 2.123, "formation_energy_ev_per_atom": -1.876, "static_dielectric_constant": 16.956, "refractive_index": 2.143, "bulk_modulus_gpa": 111.141, "shear_modulus_gpa": 38.533, "electronic_dielectric_constant": 4.334, "hse06_gap_between_levels_at_gamma_ev": 2.382, "failures": [], "structure_from_the_learned_potential": {"cubic_cell_side_angstrom": 10.852, "positions_angstrom": {"In": [[6.875, 9.302, 10.354], [9.601, 9.367, 6.125], [1.324, 0.951, 8.064], [3.022, 6.653, 2.622], [0.225, 4.12, 7.181], [4.528, 6.879, 5.874], [2.676, 9.068, 10.464], [0.862, 6.885, 8.301], [2.187, 3.794, 10.609], [7.676, 6.795, 8.116], [8.895, 4.482, 4.165], [3.853, 0.859, 5.04], [6.619, 3.291, 9.993], [8.94, 1.665, 7.161], [3.953, 0.597, 2.036], [6.798, 10.627, 4.661], [8.736, 2.061, 2.182], [3.621, 3.912, 7.772], [4.484, 6.463, 10.573], [9.991, 9.668, 9.53], [0.256, 6.891, 0.822], [1.031, 1.046, 0.903], [0.665, 1.41, 4.643], [0.994, 9.61, 2.92], [0.833, 4.053, 2.715], [1.058, 6.532, 5.034]], "Mg": [[5.464, 8.724, 2.577], [1.806, 9.363, 5.722], [6.292, 1.087, 7.571], [5.846, 3.391, 2.207], [9.245, 1.593, 10.032]], "O": [[3.838, 7.965, 9.197], [8.579, 10.533, 0.135], [3.099, 10.663, 8.935], [9.896, 5.839, 8.205], [6.206, 4.755, 0.799], [5.09, 5.131, 6.916], [5.028, 2.342, 8.633], [1.889, 5.434, 7.192], [8.159, 6.22, 3.031], [5.944, 7.805, 7.257], [2.254, 0.582, 3.447], [7.105, 2.383, 6.211], [0.561, 8.012, 6.495], [0.694, 8.306, 9.81], [10.763, 2.189, 6.406], [4.952, 10.352, 3.589], [0.615, 3.052, 0.928], [4.93, 7.052, 1.733], [10.151, 2.851, 3.529], [6.452, 7.176, 10.24], [7.563, 5.327, 5.603], [7.481, 3.266, 3.279], [7.223, 8.53, 1.559], [1.935, 2.919, 8.514], [8.05, 10.811, 6.276], [4.513, 2.201, 3.25], [2.111, 10.152, 1.236], [8.583, 7.596, 6.316], [3.071, 5.835, 4.634], [8.65, 3.073, 0.299], [5.799, 10.451, 8.946], [5.229, 10.783, 6.338], [1.747, 3.251, 4.442], [0.649, 5.314, 10.251], [4.193, 2.906, 5.813], [10.372, 8.615, 1.772], [2.084, 8.195, 3.951], [5.371, 4.658, 3.906], [2.931, 4.499, 2.111], [8.306, 9.065, 4.067], [4.751, 10.124, 0.532], [7.585, 0.412, 2.774], [10.496, 5.077, 5.338], [9.106, 6.128, 0.411], [10.379, 10.609, 7.669], [2.424, 7.217, 0.713], [3.361, 8.493, 6.465], [0.114, 10.192, 4.749], [5.729, 1.976, 0.518], [7.721, 1.587, 8.849], [3.013, 1.755, 0.329], [0.679, 6.093, 2.8], [10.297, 0.45, 2.208], [0.179, 0.66, 9.936], [9.993, 3.088, 8.732], [5.721, 7.751, 4.355], [2.154, 0.441, 6.19], [8.365, 8.575, 9.008], [3.803, 4.727, 9.763], [7.606, 4.844, 9.02]], "Sn": [[7.227, 6.425, 1.184], [7.579, 7.223, 4.676], [3.551, 3.86, 4.006], [4.536, 0.936, 10.038], [4.621, 9.269, 7.768], [9.49, 4.672, 9.882], [8.778, 9.783, 2.109], [6.11, 3.936, 5.629]]}}, "structure_relaxed_by_dft": {"cubic_cell_side_angstrom": 10.85, "positions_angstrom": {"In": [[6.866, 9.304, 10.357], [9.604, 9.358, 6.136], [1.327, 0.949, 8.07], [3.029, 6.65, 2.62], [0.236, 4.115, 7.176], [4.53, 6.87, 5.861], [2.673, 9.071, 10.466], [0.882, 6.888, 8.304], [2.183, 3.785, 10.597], [7.673, 6.794, 8.117], [8.902, 4.485, 4.17], [3.844, 0.857, 5.049], [6.62, 3.29, 9.993], [8.937, 1.662, 7.162], [3.965, 0.604, 2.035], [6.798, 10.628, 4.667], [8.717, 2.063, 2.183], [3.634, 3.913, 7.761], [4.479, 6.459, 10.566], [9.989, 9.671, 9.543], [0.258, 6.895, 0.818], [1.036, 1.047, 0.921], [0.651, 1.41, 4.633], [0.995, 9.598, 2.923], [0.826, 4.059, 2.699], [1.071, 6.524, 5.047]], "Mg": [[5.469, 8.726, 2.573], [1.8, 9.363, 5.729], [6.287, 1.087, 7.572], [5.845, 3.397, 2.21], [9.25, 1.598, 10.036]], "O": [[3.822, 7.961, 9.187], [8.577, 10.542, 0.146], [3.093, 10.662, 8.933], [9.907, 5.843, 8.205], [6.197, 4.75, 0.796], [5.104, 5.121, 6.897], [5.025, 2.347, 8.634], [1.903, 5.441, 7.178], [8.152, 6.208, 3.029], [5.936, 7.797, 7.257], [2.255, 0.598, 3.441], [7.098, 2.376, 6.212], [0.559, 8.011, 6.501], [0.696, 8.307, 9.815], [10.747, 2.195, 6.389], [4.961, 10.355, 3.587], [0.603, 3.051, 0.918], [4.934, 7.052, 1.733], [10.142, 2.857, 3.514], [6.446, 7.176, 10.234], [7.556, 5.324, 5.596], [7.466, 3.261, 3.31], [7.231, 8.528, 1.561], [1.935, 2.924, 8.499], [8.053, 10.806, 6.273], [4.518, 2.211, 3.24], [2.115, 10.146, 1.246], [8.575, 7.594, 6.325], [3.069, 5.827, 4.629], [8.645, 3.083, 0.308], [5.796, 10.448, 8.94], [5.226, 10.779, 6.339], [1.731, 3.255, 4.433], [0.658, 5.316, 10.257], [4.183, 2.9, 5.805], [10.37, 8.616, 1.76], [2.097, 8.191, 3.95], [5.355, 4.673, 3.892], [2.92, 4.496, 2.099], [8.317, 9.056, 4.063], [4.75, 10.112, 0.528], [7.584, 0.414, 2.788], [10.49, 5.084, 5.348], [9.105, 6.122, 0.417], [10.376, 10.614, 7.677], [2.424, 7.218, 0.714], [3.36, 8.491, 6.449], [0.119, 10.183, 4.754], [5.732, 1.96, 0.522], [7.718, 1.588, 8.852], [3.011, 1.757, 0.319], [0.668, 6.099, 2.806], [10.3, 0.449, 2.228], [0.189, 0.657, 9.948], [10.001, 3.08, 8.734], [5.724, 7.764, 4.353], [2.149, 0.441, 6.193], [8.367, 8.568, 9.025], [3.797, 4.725, 9.748], [7.609, 4.843, 9.019]], "Sn": [[7.223, 6.423, 1.18], [7.58, 7.221, 4.676], [3.54, 3.854, 3.998], [4.534, 0.933, 10.029], [4.618, 9.26, 7.76], [9.497, 4.673, 9.874], [8.779, 9.783, 2.115], [6.111, 3.924, 5.594]]}}, "run_times": ["r²SCAN response to a field in our DFT code, 4 runs (99 to 101 atoms): 26 to 29 s each on one H100."]}